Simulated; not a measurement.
{"formula": "Pd8GeTe2", "space_group": "C2/m", "property": "Bader charges", "method": {"name": "r²SCAN, with Bader's analysis of the density", "program": "our DFT code", "known_error": "In our tests on over 100 crystals, our DFT code's and VASP's mean charges of an element differed by 0.01 e in the median, and by about 0.3 e at most, in perchlorates, where our DFT code's match a calculation with all the electrons."}, "notes": ["Sites are numbered by element in the order of the structure's list, and are given only where an element's atoms differ by 0.05 e or more.", "A Bader charge is not an oxidation state: in a salt it's usually smaller, and in an alloy it also counts how the atoms share the space.", "Our own script averages the atoms' charges, and gives any maximum of the density on a bond between two like atoms of a non-metal or metalloid to those atoms.", "Electrons between the atoms, as in an electride, count as an atom's unless the density has a maximum there.", "The values leave out spin–orbit coupling."], "caution": "The crystal's structure or ground state is in some doubt; see the notes after the results.", "values": {"mean_charges_e": {"Pd": -0.14, "Ge": 0.52, "Te": 0.3}, "charges_of_unlike_sites_e": {"Pd1": -0.16, "Pd2": -0.14, "Pd3": -0.06, "Pd4": -0.19}, "mean_basin_volumes_Å3": {"Pd": 16.6, "Ge": 13.0, "Te": 19.2}}, "structure": {"cell": {"a": 14.35, "b": 4.254, "c": 6.597, "beta": 114.03}, "sites": [["Pd", "4i", 0.0825, 0, 0.4244], ["Pd", "4i", 0.1683, 0, 0.9436], ["Pd", "4i", 0.3131, 0, 0.7206], ["Pd", "4i", 0.4697, 0, 0.1744], ["Ge", "2a", 0, 0, 0], ["Te", "4i", 0.3275, 0, 0.3318]], "relaxed_in": "r²SCAN", "starting_structure": "a calculated one from the Alexandria database"}, "ground_state": {"method": "r²SCAN", "program": "our DFT code", "energy_above_hull_meV_per_atom": 26, "magnetic_order": "none"}, "notes_on_the_results": {"notes": ["The remaining notes are on the crystal's structure and ground state.", "Another structure of this formula, one from the Materials Project in space group R3c, lies 19 meV per atom below the crystal."]}, "run_times": {"this_property": ["Our DFT code, r²SCAN single point with Bader charges (11 atoms, 480 k-points): 22 s on 16 vCPUs (AMD EPYC)."]}}